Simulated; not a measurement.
{"formula": "BaGe2", "space_group": "P4_332", "property": "band gap", "method": {"name": "HSE06, without phonons or spin–orbit coupling, but for the values that name the coupling", "program": "dft", "known_error": "In our tests on 27 semiconductors to which it gave under 1 eV, HSE06 missed the measured gap by 0.2 eV on average."}, "notes": ["HSE06's band edges were sought on its k-mesh, at points where the ground state's bands lie at or near their edges, and where its own levels pointed to a narrower gap. So a place that symmetry doesn't fix is usually taken from those bands, and is only rough.", "Coordinates of k are in the reciprocal axes of the conventional cell."], "caution": "The crystal's structure or ground state is in some doubt; see the notes after the results.", "structure": {"cell": {"a": 6.944}, "sites": [["Ba", "4a", 0.125, 0.125, 0.125], ["Ge", "8c", 0.426, 0.426, 0.426]], "relaxed_in": "r²SCAN", "starting_structure": "a calculated one from the Alexandria database"}, "values": {"band_gap_eV": 0.46, "gap_type": "indirect", "valence_top_at": "near k = (0.33, 0, 0)", "conduction_bottom_at": "near k = (0.2, 0, 0)", "least_direct_gap_eV": 0.55, "least_direct_gap_at": "near k = (0.28, 0, 0)", "band_gap_with_spin_orbit_eV": 0.43}, "measured": ["Measured on BaGe2 (orthorhombic, Pnma): band gap 1.0 eV."], "ground_state": {"method": "r²SCAN", "program": "dft", "energy_above_hull_meV_per_atom": 50, "band_gap_eV": 0.36, "magnetic_order": "none"}, "notes_on_the_results": {"notes": ["At their nearest, the two edges' k-points lie 0.12 Å⁻¹ apart.", "The gap with spin–orbit coupling is HSE06's, less the 0.03 eV that the coupling takes from the gap in r²SCAN on this structure.", "The remaining notes are on the crystal's structure and ground state.", "The crystal lies 50 meV per atom above another structure of this formula, one from the Materials Project in space group Pnma."]}, "run_times": {"this_property": ["HSE06 single point with band energies (12 atoms, 54 k-points, bands at 6 k-points): 84 s on 16 vCPUs (Intel Xeon).", "r²SCAN+SOC single point with band energies (12 atoms, 54 k-points, with a search for the band edges over many further k-points): 67 s on 16 vCPUs (Intel Xeon).", "Together these used 40 vCPU-minutes.", "Of these, the runs added for a study of the band edges with spin–orbit coupling (methods run: r²SCAN+SOC) used 18 vCPU-minutes.", "A calculation may also rest on runs that weren't added for it."]}}